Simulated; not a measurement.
{"material": "amorphous In₅₂Zn₃₆Sn₁₂ oxide", "nominal_atomic_percent": {"In": 21.85, "O": 57.98, "Sn": 5.04, "Zn": 15.13}, "how_its_cells_were_made": "The learned potential PET-MAD-S 1.6 cooled 6 melts of about 100 atoms (starting temperature 3100 to 3600 K) at 68 to 79 K/ps, with its pressure corrected to DFT's, to 45% of their starting temperature, and then to 300 K in a few ps. VASP, in r²SCAN+rVV10 without spin, then relaxed each glass's atoms and volume at 0 K. Springs kept the hot anions from pairing. So fast a quench leaves more disorder than a real glass has, and the composition may really crystallise or unmix.", "cell": "Number 6 of 6. One cell's values scatter about the glass's.", "atoms_in_the_cell": {"In": 22, "O": 58, "Sn": 5, "Zn": 15}, "structure": {"method": "A learned potential's quench, last relaxed in r²SCAN+rVV10 by our DFT code.", "cubic_cell_side_angstrom": 10.817, "positions_angstrom": {"In": [[8.65, 8.53, 2.25], [3.94, 2.26, 5.33], [9.78, 3.68, 9.28], [0.18, 5.86, 2.09], [2.23, 2.35, 1.99], [7.92, 5.69, 1.09], [4.82, 5.01, 0.75], [8.59, 6.16, 4.58], [7.55, 6.4, 8.75], [9.89, 2.93, 1.85], [0.94, 7.65, 4.75], [4.89, 10.64, 1.7], [7.21, 10.43, 9.82], [10.18, 10.51, 5.11], [4.95, 7.79, 9.73], [4.41, 4.49, 8.47], [2.74, 10.27, 4.85], [0.12, 8.09, 10.35], [6.48, 0.08, 4.98], [10.51, 6.69, 7.47], [6.51, 2.99, 3.41], [8.5, 8.93, 7.38]], "O": [[5.05, 6.67, 4.8], [8.43, 6.81, 6.66], [1.29, 9.15, 1.13], [1.33, 0.17, 6.47], [8.31, 2.1, 2.86], [6.3, 6.46, 10.63], [2.67, 3.37, 9.11], [1.79, 6.77, 3.05], [0.39, 5.8, 5.73], [0.76, 3.4, 3.06], [7.34, 6.86, 2.9], [6.44, 0.8, 0.54], [10.48, 8.72, 6.39], [3.34, 0.99, 0.84], [3.09, 0.6, 8.9], [4.29, 8.57, 7.9], [8.29, 10.49, 6.05], [5.33, 3.36, 10.03], [9.27, 10.3, 3.14], [4.42, 0.26, 5.89], [6.56, 9.26, 2.04], [8.29, 4.9, 9.97], [8.46, 3.02, 7.62], [9.93, 7.41, 3.69], [0.06, 1.9, 8.8], [3.88, 9.03, 0.22], [5.92, 5.78, 7.61], [9.23, 4.87, 2.57], [2.56, 1.41, 3.9], [3.42, 5.5, 6.81], [2.71, 8.32, 5.72], [6.86, 8.58, 8.86], [0.66, 10.05, 9.61], [0.54, 4.98, 8.51], [3.84, 9.17, 3.03], [2.11, 2.86, 6.25], [6.53, 4.07, 1.57], [3.68, 5.95, 9.84], [10.06, 1.84, 5.49], [0.95, 9.72, 3.94], [9.57, 7.18, 0.94], [2.96, 4.07, 1.02], [8.88, 2.24, 10.74], [1.49, 6.61, 0.41], [6.06, 0.66, 8.42], [8.97, 10.76, 8.65], [8.9, 10.14, 0.47], [5.6, 1.02, 3.27], [1.32, 7.75, 8.45], [0.14, 4.21, 0.36], [6.17, 8.9, 4.91], [5.06, 3.28, 6.89], [4.46, 6.78, 1.89], [9.39, 7.63, 8.97], [0.36, 1.21, 1.18], [4.73, 3.84, 4.21], [7.36, 4.55, 4.96], [6.84, 2.03, 5.45]], "Sn": [[5.59, 7.86, 3.22], [1.85, 4.84, 10.24], [2.77, 7.89, 1.69], [5.42, 5.01, 5.75], [10.15, 0.62, 10.25]], "Zn": [[0.93, 2.46, 4.76], [0.29, 10.38, 2.25], [7.89, 0.46, 1.95], [1.8, 1.68, 7.84], [4.83, 8.13, 6.09], [8.51, 3.02, 5.56], [6.65, 2.21, 7.48], [6.95, 2.71, 0.05], [4.46, 10.58, 7.83], [2.44, 10.36, 10.48], [2.85, 7.24, 7.44], [9.48, 1.32, 7.36], [1.66, 4.65, 6.68], [1.07, 9.54, 7.67], [3.93, 2.0, 10.0]]}}, "density": {"method": "The volume that VASP's r²SCAN+rVV10 gave after the learned potential's quench.", "known_error": "It was 4% from the measured density (root mean square) in 45 oxide glasses and dense films.", "g_per_cm3": 6.6}, "thermal_conductivity": {"method": "Calculated by the harmonic theory of Allen and Feldman, in r²SCAN+rVV10 without spin, by our plane-wave PAW DFT code. That relaxed the cell's atoms again at its volume, to 0.003 eV/Å, and found its force constants by perturbation theory, at 500 eV and Γ. They were interpolated to 4×4×4 wavevectors, with the long-ranged forces of the Born charges. A mode's diffusivity sums its couplings to the others by the heat flux, and we gave that sum's delta function a Gaussian's standard deviation of 1 meV, which is four spacings of the lower half of the modes. The modes have Bose–Einstein statistics, and the structure is frozen at every temperature. Anharmonicity, the long free paths of sound waves, any electrons' heat and a film's interfaces are left out.", "known_error": "It usually reads low, and it failed its check on films. For about 55 bulk oxide glasses at room temperature, it gave a median 0.8 of the measured value, and 0.65 to 1.1 for eight in ten. About a quarter of those were measured as diffusivities, which we multiplied by our own heat capacities. For 19 oxide and nitride films the median was 0.8 too, but that range was 0.5 to 1.6, and it predicted the changes between one laboratory's films no better than assuming none. In–Zn and In–Ga–Zn oxides read 0.45 to 0.75, and no oxide of Hf or Zr could be checked. Other temperatures are nearly unchecked, and the cold values can be much lower still, as Si₃N₄'s was at 100 K.", "at_300_k_w_per_m_k": 0.811, "along_x_y_and_z_at_300_k_w_per_m_k": [0.825, 0.799, 0.809], "by_temperature_w_per_m_k": {"100 K": 0.448, "150 K": 0.593, "200 K": 0.695, "250 K": 0.764, "300 K": 0.811, "400 K": 0.867, "500 K": 0.897, "600 K": 0.915}}, "dielectric_response": {"method": "Perturbation theory in r²SCAN+rVV10 by our DFT code, on a shifted 2×2×2 mesh, with the ions' part from the harmonic modes at Γ. One soft mode can dominate that part in a cell.", "known_error": "These weren't themselves checked against measurements. In 356 oxide cells both constants were a median 2% above those of a method in VASP, whose static constant erred by about 25% against measured oxides. That one was 1.6 to 1.8 times too high for five of nine films with much La or Zr, and only 0.4 to 0.6 of the four highest measured constants, those of Nb₂O₅, SrTa₂O₆, LaLuO₃ and a bismuth borate.", "electronic_dielectric_constant": 4.45, "static_dielectric_constant": 16.0, "mean_born_charges_e": {"In": 3.25, "O": -2.14, "Sn": 4.07, "Zn": 2.14}}, "run_times": ["r²SCAN+rVV10 relaxation, perturbation theory with a field and Allen–Feldman sums in our DFT code (100 atoms): 684 s on 16 vCPUs (AMD EPYC)."]}